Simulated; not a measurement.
{"formula": "Nd2Zr2O7", "space_group": "Fd-3m", "property": "the optical frequencies, with the atoms that move in each", "method": {"name": "lattice dynamics at Γ, starting from the crystal as relaxed in r²SCAN", "program": "our DFT code", "run_in": "r²SCAN", "as_run": ["Our DFT code calculated the vibrations at Γ by perturbation theory in r²SCAN, for the relaxed crystal."], "in_general": "The harmonic frequencies at the zone centre of the primitive cell are calculated in the ground state's own method and magnetic order, for a metal or an insulator. They leave out the longitudinal shift, anharmonicity and the rest of the zone, so they can't show that a crystal is stable. Against 15 or more crystals' measurements, r²SCAN's and HSE06's highest frequency was typically 2 or 3% off, more if soft. Our DFT code gives the force constants, or VASP the forces on displaced atoms, from which our own scripts take them. The scripts impose the crystal's symmetry and the acoustic sum rule, and find the modes.", "caveats": ["Our PAW files hold the 4f electrons of Nd in the core, as those of a trivalent ion, so its 4f moments and levels are left out unless a method treats that shell by name."]}, "notes": ["Our DFT code calculated the vibrations at Γ by perturbation theory in r²SCAN, for the relaxed crystal."], "values": {"lowest_optical_vibration_at_Γ_in_cm⁻¹": 45, "highest_vibration_at_Γ_without_the_longitudinal_shift_in_cm⁻¹": 752}, "structure": {"origin_choice": 2, "cell": {"a": 10.709}, "sites": [["Nd", "16c", 0, 0, 0], ["Zr", "16d", 0.5, 0.5, 0.5], ["O", "8a", 0.125, 0.125, 0.125], ["O", "48f", 0.4157, 0.125, 0.125]], "relaxed_in": "r²SCAN", "starting_structure": "a measured one from the Crystallography Open Database"}, "notes_on_the_results": {"notes": ["Optical vibrations at Γ in cm⁻¹, each with the element that has the largest share of its kinetic energy: 45 (×3, 99% Nd), 85 (×2, 91% Nd), 93 (×3, 44% Nd), 123 (×3, 79% Nd), 132 (×3, 95% Zr), 133 (×2, 66% O), 191 (×3, 48% Zr), 216 (×3, 93% O), 238 (75% Nd), 250 (×3, 100% O), 287 (×3, 97% O), 293 (87% Zr), 307 (×3, 100% O), 325 (×2, 100% O), 327 (×3, 51% Zr), 361 (84% O), 385 (×3, 91% O), 387 (×2, 60% Zr), 411 (×3, 100% O), 490 (100% O), 497 (×3, 90% O), 532 (×3, 100% O), 559 (×3, 100% O), 563 (×3, 98% O), 752 (×3, 100% O). In a polar crystal these are the transverse frequencies.", "Each element's frequency in cm⁻¹, if one of its atoms moved in every primitive cell, all in step, with the other atoms held, as a root mean square over sites and directions: Nd 139, Zr 237 and O 429. The root mean square of all the frequencies at Γ, with the three acoustic ones as zero, is 361 cm⁻¹."]}, "run_times": {"this_calculation": ["Our DFT code, r²SCAN DFPT Γ-point phonons with their ground state (22 atoms, 3×3×3 k-mesh): 62 s on 16 vCPUs (AMD EPYC)."]}}